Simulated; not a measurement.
{"material": "amorphous SiO₂/largely crystalline HfO₂ with an oxide layer of 50% Ca and 50% Y", "family": "dipole layers between amorphous silica and largely crystalline hafnia", "design": {"dopant": "Ca", "codopant": "Y", "share": 50}, "added_cations_1e14_per_cm2": {"Ca": 3.63, "Y": 3.63}, "method": "Learned potentials made this structure. NEP89 quenched the two films, and PET-MAD relaxed them, and then, with every mass set to 25 u, melted the middle of the stack at 5000 K, held it at 3200 K for 4.5 ps, cooled it to 1400 K in 9 ps and then to 100 K, and relaxed it. r²SCAN at 500 eV (PAW, Γ point, dipole correction) then relaxed it for up to 12 steps, towards 0.12 eV/Å. Atoms tagged 0 stayed where the potentials put them, and those tagged 2 moved as one body. The undoped stacks' and crystalline oxides' values were calculated beforehand in the DFT code, with the same PAW files. A threshold shift is the vacuum step of a blank, which is the same stack with a layer of HfO₂, less this stack's.", "check_against_measurements": "This method missed its check: for six elements, differences between mean shifts were 0.32 V off, where 0.25 was allowed and predicting no change gives 0.44. That supports a large change's direction, and not its size. The other quantities are unchecked. No measured shift was compared for Ca. Measured with Y alone, in other stacks: −0.14 V for 0.1 nm of its oxide, and −0.22 V for 0.7 nm (Zheng et al., IEEE Transactions on Electron Devices, 2022).", "limits": "There is no silicon channel, gate metal or fixed charge, and the layer was put at the interface by hand. The potentials have no explicit long-range electrostatics. PET-MAD's energies favour large dipoles more than r²SCAN's do, so it probably exaggerates differences between layers. The slab's free faces can set its gap. The melt's height is fixed by an assumed volume for each oxide, which the added thickness mostly repeats.", "note": "This is one small glass. Its step scatters from glass to glass by 0.6 to 1.2 V, depending on the layer, so only the mean of many is a prediction. A state's shares are as the DFT code divides it among the atoms, and another division would give other shares.", "zero_of_the_shifts": "The blank only adds HfO₂ to HfO₂, which should shift nothing, yet its vacuum step lies 0.26 ± 0.05 V from that of the stack with no layer, for an unknown cause. So the zero of these shifts is unsure by about that much, and those from the blank were mostly more negative than the measured ones.", "threshold_shift_of_all_cells_V": {"mean": -0.735, "standard_error": 0.08, "cells": 128, "mean_from_the_stack_with_no_layer": -0.47}, "r2SCAN": {"vacuum_step_hafnia_less_silica_eV": -0.153, "slab_gap_eV": 4.082, "highest_filled_state_shares": {"O": 0.96, "Si": 0.0, "Hf": 0.04, "Ca": 0.0, "Y": 0.0}, "lowest_empty_state_shares": {"O": 0.66, "Si": 0.13, "Hf": 0.06, "Ca": 0.08, "Y": 0.07}, "threshold_shift_V": -1.492, "largest_force_left_eV_per_angstrom": 0.068, "dopants": {"Ca": {"effective_coordination_number": 4.96, "oxygen_bond_angstrom": 2.39, "share_of_its_oxygens_on_Si": 0.61, "share_of_its_oxygens_on_Hf": 0.39}, "Y": {"effective_coordination_number": 5.18, "oxygen_bond_angstrom": 2.248, "share_of_its_oxygens_on_Si": 0.41, "share_of_its_oxygens_on_Hf": 0.53}}, "Si_O_Si_bridges": 42, "oxygens_on_one_Si": 12, "O_O_bonds": 0}, "structure_from_the_learned_potentials": {"cell_angstrom": [10.5, 10.5, 29.0], "elements": "O O O O O O Si Si Si O O O Si O Si Si Si Si O O O O O Si O O O Si O O Si O O O Si O O O Si O O Si O O O O O Si Si O Si O O O O O Si O O Si O Si O Si Si Si O O Si O O O O Hf Hf O Hf Hf O O Hf O O O Hf O O O O O O O Hf O Hf O O O O O Hf Hf O O O Hf Hf Hf O Hf O Hf O O O Hf O Hf O O O O O Hf O O O O O Hf O O Hf O Hf O O O Hf O O Hf Hf O O O O O Ca Ca O Y O O Y O Y O Y Ca O Ca", "tags": "110011000000110100011000011101011011011011000001000010111000010101010111122221121222212121222121212221222112111121121212212111122212111111112212111111111111111111", "positions_angstrom": [[10.488, 5.693, 12.565], [3.789, 5.21, 10.797], [2.245, 6.961, 6.004], [9.739, 0.756, 5.217], [0.525, 9.912, 12.424], [6.356, 10.077, 10.549], [4.377, 3.445, 6.785], [8.325, 4.834, 6.566], [2.793, 5.748, 6.932], [3.972, 4.904, 6.153], [1.731, 2.239, 8.855], [9.006, 8.667, 5.545], [3.726, 1.413, 11.522], [5.887, 8.158, 13.454], [6.05, 4.673, 8.793], [7.482, 0.278, 11.535], [5.438, 9.182, 6.622], [8.047, 7.608, 6.342], [8.058, 1.578, 6.988], [4.144, 4.675, 13.522], [4.176, 7.826, 10.54], [2.16, 9.079, 7.754], [0.265, 2.458, 6.794], [9.608, 6.411, 8.576], [4.755, 3.789, 8.346], [6.998, 3.743, 9.711], [8.34, 7.562, 12.893], [10.397, 10.338, 11.026], [3.973, 8.956, 5.946], [8.736, 4.036, 11.724], [6.451, 1.424, 6.866], [7.35, 10.175, 13.022], [2.202, 1.968, 11.445], [10.213, 9.863, 7.424], [10.039, 4.974, 11.254], [0.608, 3.969, 10.537], [1.187, 9.284, 5.347], [5.694, 6.114, 9.407], [7.28, 2.11, 15.498], [9.506, 5.06, 7.678], [9.431, 6.012, 10.123], [4.577, 4.451, 12.001], [5.422, 9.258, 8.265], [1.712, 4.614, 7.404], [3.032, 2.526, 6.672], [6.487, 8.022, 6.215], [5.645, 2.652, 6.154], [4.067, 6.494, 9.73], [9.346, 2.083, 6.128], [3.34, 6.514, 8.245], [2.411, 8.58, 6.219], [6.914, 4.845, 7.412], [8.795, 10.096, 10.917], [8.411, 7.38, 7.951], [0.618, 9.481, 9.869], [6.256, 4.616, 11.964], [1.106, 2.447, 10.337], [0.404, 7.352, 8.348], [8.251, 6.157, 5.629], [1.647, 2.975, 7.426], [6.047, 0.08, 6.062], [7.439, 8.618, 13.682], [5.942, 1.275, 8.399], [7.286, 3.49, 11.266], [10.173, 9.781, 5.803], [5.383, 0.044, 9.304], [8.738, 3.546, 5.644], [4.104, 0.629, 10.144], [0.667, 8.96, 8.368], [7.804, 8.864, 15.233], [10.401, 1.431, 10.637], [3.885, 0.669, 12.952], [2.028, 5.396, 20.13], [2.005, 4.439, 22.25], [9.002, 4.433, 22.256], [0.253, 0.298, 21.959], [0.258, 7.023, 23.352], [7.303, 6.25, 19.925], [6.812, 2.486, 19.208], [7.256, 5.548, 21.972], [5.234, 8.878, 18.184], [7.256, 0.299, 21.966], [5.507, 5.879, 23.783], [0.237, 3.02, 21.768], [3.754, 1.77, 23.352], [10.25, 4.563, 18.051], [2.003, 0.63, 23.769], [4.175, 5.377, 17.989], [5.502, 3.067, 23.736], [3.823, 10.371, 17.849], [2.013, 8.323, 23.715], [3.772, 8.272, 21.763], [0.249, 1.771, 23.351], [9.224, 1.644, 18.764], [3.763, 7.025, 23.351], [9.613, 6.013, 15.26], [9.008, 8.32, 23.729], [7.233, 5.145, 18.249], [2.009, 5.883, 23.775], [1.996, 3.07, 23.718], [5.508, 9.685, 22.247], [0.083, 5.912, 19.615], [9.004, 0.625, 23.776], [3.757, 0.299, 21.957], [5.513, 8.321, 23.726], [7.381, 0.593, 19.559], [9.021, 9.972, 16.396], [5.508, 4.434, 22.259], [5.041, 8.136, 16.4], [3.56, 0.798, 19.569], [7.028, 3.137, 14.26], [5.563, 3.856, 18.169], [5.499, 0.624, 23.774], [8.661, 1.239, 15.622], [0.045, 9.79, 17.846], [7.252, 1.771, 23.358], [7.318, 3.087, 16.82], [9.004, 9.684, 22.249], [4.08, 2.567, 18.75], [9.011, 5.877, 23.78], [3.762, 3.02, 21.77], [5.467, 4.878, 20.164], [3.76, 5.547, 21.967], [2.767, 2.69, 17.069], [5.777, 7.436, 19.488], [7.216, 9.957, 17.915], [3.401, 7.926, 18.662], [8.995, 3.068, 23.734], [7.25, 3.018, 21.773], [2.006, 9.689, 22.243], [2.001, 10.116, 20.152], [0.254, 5.546, 21.966], [3.843, 6.269, 19.7], [1.938, 4.275, 16.341], [0.24, 0.408, 19.426], [9.004, 10.084, 20.21], [9.02, 7.128, 19.742], [1.863, 6.96, 15.61], [0.564, 5.709, 16.481], [5.446, 10.338, 19.999], [0.252, 8.27, 21.766], [7.26, 7.025, 23.358], [8.57, 3.5, 18.445], [7.262, 8.269, 21.768], [0.1, 9.563, 15.265], [2.87, 9.41, 15.048], [4.601, 3.491, 16.328], [5.978, 1.084, 15.384], [6.282, 7.736, 11.158], [8.255, 5.208, 13.797], [4.582, 2.806, 11.757], [4.669, 2.577, 14.334], [7.267, 1.882, 11.53], [2.756, 1.762, 15.336], [4.948, 9.621, 14.836], [0.737, 6.983, 18.042], [1.644, 0.266, 14.121], [8.924, 4.572, 20.186], [1.982, 8.686, 17.032], [0.088, 7.6, 13.782], [1.717, 1.624, 18.531], [3.834, 5.805, 15.743]]}, "structure_after_r2SCAN": {"cell_angstrom": [10.5, 10.5, 29.0], "elements": "O O O O O O Si Si Si O O O Si O Si Si Si Si O O O O O Si O O O Si O O Si O O O Si O O O Si O O Si O O O O O Si Si O Si O O O O O Si O O Si O Si O Si Si Si O O Si O O O O Hf Hf O Hf Hf O O Hf O O O Hf O O O O O O O Hf O Hf O O O O O Hf Hf O O O Hf Hf Hf O Hf O Hf O O O Hf O Hf O O O O O Hf O O O O O Hf O O Hf O Hf O O O Hf O O Hf Hf O O O O O Ca Ca O Y O O Y O Y O Y Ca O Ca", "tags": "110011000000110100011000011101011011011011000001000010111000010101010111122221121222212121222121212221222112111121121212212111122212111111112212111111111111111111", "positions_angstrom": [[10.464, 5.757, 12.544], [3.71, 5.218, 10.706], [2.245, 6.961, 6.004], [9.739, 0.756, 5.217], [0.329, 9.962, 12.383], [6.259, 10.098, 10.562], [4.377, 3.445, 6.785], [8.325, 4.834, 6.566], [2.793, 5.748, 6.932], [3.972, 4.904, 6.153], [1.731, 2.239, 8.855], [9.006, 8.667, 5.545], [3.654, 1.427, 11.473], [5.707, 8.338, 13.364], [6.05, 4.673, 8.793], [7.432, 0.304, 11.478], [5.438, 9.182, 6.622], [8.047, 7.608, 6.342], [8.058, 1.578, 6.988], [4.016, 4.748, 13.408], [4.151, 7.84, 10.524], [2.16, 9.079, 7.754], [0.265, 2.458, 6.794], [9.608, 6.411, 8.576], [4.755, 3.789, 8.346], [7.024, 3.766, 9.696], [8.111, 7.587, 12.852], [10.29, 10.363, 10.948], [3.973, 8.956, 5.946], [8.672, 4.091, 11.753], [6.451, 1.424, 6.866], [7.38, 10.228, 12.97], [2.117, 1.962, 11.429], [10.213, 9.863, 7.424], [9.99, 4.999, 11.268], [0.537, 3.974, 10.532], [1.187, 9.284, 5.347], [5.68, 6.118, 9.39], [7.073, 2.217, 15.343], [9.506, 5.06, 7.678], [9.398, 6.024, 10.115], [4.495, 4.476, 11.916], [5.422, 9.258, 8.265], [1.712, 4.614, 7.404], [3.032, 2.526, 6.672], [6.487, 8.022, 6.215], [5.645, 2.652, 6.154], [4.057, 6.511, 9.713], [9.346, 2.083, 6.128], [3.34, 6.514, 8.245], [2.411, 8.58, 6.219], [6.914, 4.845, 7.412], [8.698, 10.121, 10.754], [8.411, 7.38, 7.951], [0.601, 9.493, 9.86], [6.165, 4.658, 11.876], [1.046, 2.46, 10.314], [0.404, 7.352, 8.348], [8.251, 6.157, 5.629], [1.647, 2.975, 7.426], [6.047, 0.08, 6.062], [7.27, 8.697, 13.656], [5.942, 1.275, 8.399], [7.236, 3.516, 11.27], [10.173, 9.781, 5.803], [5.332, 0.054, 9.294], [8.738, 3.546, 5.644], [4.03, 0.65, 10.084], [0.667, 8.96, 8.368], [7.605, 8.917, 15.208], [10.326, 1.449, 10.546], [3.831, 0.711, 12.901], [1.698, 5.529, 19.976], [1.666, 4.553, 22.079], [8.663, 4.546, 22.085], [-0.086, 0.411, 21.787], [-0.081, 7.136, 23.18], [6.977, 6.382, 19.773], [6.505, 2.646, 19.027], [6.917, 5.662, 21.8], [4.908, 9.006, 18.05], [6.917, 0.413, 21.794], [5.168, 5.992, 23.611], [-0.102, 3.133, 21.596], [3.415, 1.883, 23.18], [9.958, 4.706, 17.922], [1.664, 0.743, 23.597], [3.817, 5.5, 17.849], [5.162, 3.181, 23.564], [3.496, 10.496, 17.702], [1.674, 8.436, 23.543], [3.433, 8.385, 21.592], [-0.09, 1.884, 23.179], [8.899, 1.791, 18.586], [3.424, 7.138, 23.179], [9.356, 6.161, 15.169], [8.67, 8.433, 23.557], [6.906, 5.297, 18.076], [1.67, 5.996, 23.603], [1.657, 3.183, 23.546], [5.169, 9.798, 22.075], [-0.25, 6.067, 19.482], [8.666, 0.738, 23.605], [3.418, 0.413, 21.785], [5.174, 8.434, 23.555], [7.051, 0.757, 19.412], [8.734, 10.104, 16.362], [5.168, 4.547, 22.088], [4.789, 8.248, 16.27], [3.24, 0.938, 19.422], [6.84, 3.201, 14.07], [5.251, 4.007, 18.032], [5.16, 0.738, 23.603], [8.446, 1.344, 15.489], [-0.261, 9.945, 17.786], [6.913, 1.884, 23.187], [7.081, 3.24, 16.622], [8.665, 9.797, 22.078], [3.783, 2.689, 18.592], [8.672, 5.991, 23.609], [3.423, 3.134, 21.599], [5.138, 5.006, 19.998], [3.421, 5.66, 21.795], [2.468, 2.845, 16.942], [5.445, 7.565, 19.348], [6.915, 10.115, 17.772], [3.089, 8.063, 18.526], [8.656, 3.181, 23.563], [6.911, 3.131, 21.602], [1.667, 9.802, 22.072], [1.674, 10.263, 19.986], [-0.085, 5.659, 21.794], [3.514, 6.402, 19.559], [1.631, 4.398, 16.162], [-0.086, 0.604, 19.338], [8.671, 10.254, 20.054], [8.675, 7.272, 19.573], [1.58, 7.109, 15.503], [0.298, 5.854, 16.386], [5.119, 10.476, 19.836], [-0.087, 8.384, 21.594], [6.921, 7.138, 23.186], [8.265, 3.656, 18.272], [6.923, 8.382, 21.597], [-0.153, 9.68, 15.237], [2.59, 9.534, 14.957], [4.309, 3.645, 16.195], [5.762, 1.203, 15.274], [6.255, 7.755, 11.16], [8.029, 5.292, 13.76], [4.488, 2.84, 11.657], [4.417, 2.669, 14.268], [7.232, 1.905, 11.47], [2.494, 1.894, 15.212], [4.67, 9.749, 14.719], [0.427, 7.146, 17.933], [1.322, 0.379, 14.112], [8.582, 4.72, 20.021], [1.646, 8.847, 16.962], [-0.066, 7.696, 13.736], [1.4, 1.796, 18.393], [3.545, 5.965, 15.613]]}, "run_times": ["melt and quench of 2 cells with the learned potential PET-MAD, 64 runs (162 atoms): 2,284 to 5,014 s each on 4 vCPUs (AMD EPYC, Intel Xeon).", "r²SCAN relaxation, 128 runs (162 atoms): 101 to 951 s each on 16 vCPUs (AMD EPYC, Intel Xeon).", "HSE06 single point, 4 runs (162 atoms): 421 to 576 s each on 16 vCPUs (AMD EPYC)."]}